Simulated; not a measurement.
{"molecule": "ZnMe(iPr)", "what": "How isopropyl(methyl)zinc ionises, takes up an electron and breaks into ions, in the gas", "formula": "C4H10Zn", "ligands": {"Me": "methyl", "iPr": "isopropyl"}, "about": "Each species is calculated as one molecule in vacuum, in its lowest form found. Molecules are chosen to fill series, and some have never been made.", "series": ["The ions of MMe(iPr), in the gas", "The ions of Zn(iPr)X, in the gas", "The ions of ZnMeX, in the gas", "The ions of ZnMe₂₋ₙ(iPr)ₙ, in the gas", "Ions by the loss of Me from MMe(iPr), in the gas", "Ions by the loss of X from Zn(iPr)X, in the gas", "Ions by the loss of Me from ZnMeX, in the gas", "Ions by the loss of iPr from MMe(iPr), in the gas", "Ions by the loss of iPr from Zn(iPr)X, in the gas", "Ions by the loss of X from ZnMeX, in the gas"], "method": {"program": "PySCF 2.15.1, with density fitting. Our own code converges most of its orbitals, by direct minimisation, moves the atoms, and does some of its sums in a faster order.", "structures": "Relaxed in ωB97X-D3(BJ) and def2-TZVP (def2-SVP on C and H past 12 atoms), with core potentials beyond Kr, and with diffuse s and p functions for an anion. Differences of its forces gave the harmonic vibrations. Hirshfeld's charges and spins rest on spherical, spin-restricted Hartree–Fock atoms in their ground configurations, with fractional fillings.", "search": "A neutral's shapes, conformers and spins were searched with the learned potential OrbMol-v2, and then with DFT. Each ion was relaxed in its likely spins, first in def2-SVP, from the neutral's structure, from forms that the potential proposed and, with up to 8 atoms, from stretched and bent ones. It's the lowest form that any start reached, even if its bonds changed. Other isomers weren't searched for, and may lie lower.", "energies": "Differences of single points on those structures, with all electrons and scalar relativity (X2C), in x2c-TZVPPall with diffuse s, p and d functions (on H, x2c-TZVPall with a diffuse s). Each electronic state is the lowest found in ωB97X-D3(BJ), and the other methods start from it. Open shells are unrestricted, and so is a singlet where that was found to lower it. The main method is ωB97M-V, whose VV10 term is added after convergence, and B2GP-PLYP is a double hybrid. Each species has the spin that is lowest in ωB97M-V, unless all three other functionals put another lower. PBE0, and r²SCAN more so, tend to spread a hole or an extra electron too widely, which makes such ions too stable. An anion counts only if it holds its electron, in ωB97M-V and at its own structure, since the energy of one that doesn't depends on the basis.", "CCSD(T)": "On BHandHLYP's determinant of the same state, in x2c-QZVPPall with diffuse s to f functions (on H, x2c-TZVPPall with diffuse s and p). The empty orbitals are cut to the natural ones with fillings over about 10⁻⁴, and MP2 adds the rest. The valence is correlated, with the outer core of groups 1 to 12 and the filled d shell of groups 13 and 14. It isn't extrapolated to a complete basis.", "shared_terms": "Every method's value includes the same spin–orbit shift, from two-component X2C with Boettger's screening, in a split-valence basis, with 30% exact and 70% non-collinear Slater exchange, whose spin part is scaled where a transition metal's spin would otherwise change. In tests that scaling itself lowered a state by up to 0.14 eV (2% of an ionisation energy), and which states had it isn't recorded. The shift can also miss much of a degenerate level's lowering, which matters most in small radicals of heavy metals. Adiabatic values and thresholds are for 0 K, with the same unscaled zero-point energies. Vertical ones have none. An affinity is positive where the anion lies below the neutral.", "neutrals_whose_search_was_refined_in_PBE0-D3(BJ)_in_dft": ["ZnMe(iPr)", "Zn(iPr)", "CH3", "ZnMe", "iPr"]}, "checks_against_measurements": ["On 58 measured vertical ionisation energies of main-group molecules (all closed-shell, and mostly halides, hydrides and organics), ωB97M-V is off by a mean of 0.14 eV (1.3%), which passes the limit of 3% that was set beforehand, as do its trends. Its mean signed error is -0.7%, and its largest is 0.64 eV. Its differences between related molecules are 8% off, and 123 of the 123 that are clearly not zero have the right sign. The other methods' mean errors are PBE0-D3(BJ) 2.6% on 58, r²SCAN-D4 3.9% on 58, B2GP-PLYP-D3(BJ) 1.5% on 58, CCSD(T) 0.8% on 57.", "On 34 measured adiabatic ionisation energies of main-group molecules (mostly small hydrides, halides and alkyls, and none of Ga, In, Sn or Zn), ωB97M-V is off by a mean of 0.16 eV (1.6%), which passes the limit of 3% that was set beforehand, as do its trends. It had no case like this one, so this counts as unchecked.", "On 16 measured thresholds of dissociative ionisation (of halomethanes, three hydrides and three carbonyls), ωB97M-V is off by a mean of 0.25 eV (2.1%), which passes the limit of 3% that was set beforehand, as do its trends. It had no case like this one, so this counts as unchecked.", "Vertical affinities and the other thresholds have no check of their own."], "check_of_the_search": "120 of these molecules, of up to 25 atoms, were drawn at random and calculated again from other starts, with twice the search. Of 63 main-group ones, 59 kept their ionisation energies and adiabatic affinity within 0.05 eV (about 0.5% of an ionisation energy), and in 1 a value changed by over 0.2 eV or only one search found the ion. Of 57 with a transition metal, 54 kept their ionisation energies and adiabatic affinity within 0.05 eV (about 0.5% of an ionisation energy), and in none a value changed by over 0.2 eV or only one search found the ion.", "check_in_a_second_code": "Psi4 1.11 repeated ωB97M-V's single points for 56 small molecules drawn at random, from its own first guess and with no search for the electronic state. Of 99 adiabatic ionisation energies and affinities, 88 agree within 0.02 eV (about 0.2% of an ionisation energy, or 1% of an affinity), and 9 differ by over 0.1 eV. In 8 of those Psi4's total energies are the higher, as they would be if it stopped in a higher state. The median difference is 0.3 meV. ", "doubts": ["Some of these results are doubtful; see the notes after them."], "ionisation": {"vertical_ionisation_energy": {"eV": {"ωB97M-V": 8.65, "PBE0-D3(BJ)": 8.41, "r²SCAN-D4": 8.31, "B2GP-PLYP-D3(BJ)": 8.58, "CCSD(T)": 8.69}, "agreement": "They agree on its sign, and span 0.38 eV (4% of ωB97M-V's).", "of_which_eV": {"spin–orbit": 0.0}}, "adiabatic_ionisation_energy": {"eV": {"ωB97M-V": 8.04, "PBE0-D3(BJ)": 7.85, "r²SCAN-D4": 7.78, "B2GP-PLYP-D3(BJ)": 8.0, "CCSD(T)": 8.13}, "agreement": "They agree on its sign, and span 0.35 eV (4% of ωB97M-V's).", "of_which_eV": {"zero-point": -0.05, "spin–orbit": 0.0}}, "the_ion's_relaxation_from_the_neutral's_structure_in_ωB97M-V_eV": -0.56, "the_orbital_that_is_emptied_in_ωB97M-V": {"percent_on": {"C 2p": 75, "H 1s": 13, "C 2s": 5, "beyond the free atoms' filled and partly filled shells": 4}, "rms_radius_Å": 2.1, "without_that_electron_it_is_a": "doublet"}}, "attachment": {"notes": ["At the neutral's structure, ZnMe(iPr)⁻ isn't bound in these calculations, so no vertical affinity is given.", "No form of ZnMe(iPr)⁻ was found that holds its electron and lies less than 1 eV above ZnMe(iPr), in ωB97X-D3(BJ) and without zero-point energy."]}, "breaking": {"a_threshold_is": "The least energy that an electron has to bring, for two parts at rest in their lowest forms. An ion can appear later than that, since no barrier or rate of breaking is calculated, and attachment happens only at the molecule's resonances, which aren't calculated either. A negative threshold means that the step gives out energy. To break a bond into neutrals or an ion pair, an electron usually has to excite the molecule first, which can take several eV more than the energy given. Only the breaks that are listed were calculated, and another, such as one within a ligand or the loss of H2 or HX, may need less.", "breaks": [{"parts": [{"species": "Zn(iPr)", "name": "isopropylzinc", "spins": {"Zn(iPr)": "doublet", "Zn(iPr)⁺": "singlet", "Zn(iPr)⁻": "singlet"}, "in_ωB97M-V_eV": {"adiabatic ionisation energy": 6.76, "adiabatic electron affinity": 0.8}}, {"species": "CH3", "name": "methyl radical", "spins": {"CH3": "doublet", "CH3⁺": "singlet", "CH3⁻": "singlet"}, "in_ωB97M-V_eV": {"adiabatic ionisation energy": 9.74, "adiabatic electron affinity": 0.05}}], "thresholds": [{"bond dissociation energy at 0 K": "ZnMe(iPr) → Zn(iPr) + CH3", "eV": {"ωB97M-V": 3.04, "PBE0-D3(BJ)": 2.89, "r²SCAN-D4": 2.77, "B2GP-PLYP-D3(BJ)": 2.92, "CCSD(T)": 3.08}, "agreement": "They agree on its sign, and span 0.31 eV (10% of ωB97M-V's).", "of_which_eV": {"zero-point": -0.18, "spin–orbit": 0.0}}, {"dissociative ionisation": "e⁻ + ZnMe(iPr) → Zn(iPr)⁺ + CH3 + 2 e⁻", "eV": {"ωB97M-V": 9.8, "PBE0-D3(BJ)": 9.63, "r²SCAN-D4": 9.6, "B2GP-PLYP-D3(BJ)": 9.62, "CCSD(T)": 9.84}, "agreement": "They agree on its sign, and span 0.24 eV (2% of ωB97M-V's).", "of_which_eV": {"zero-point": -0.15, "spin–orbit": 0.0}, "dissociation_energy_of_ZnMe(iPr)⁺_into_these_in_ωB97M-V_eV": 1.76}, {"dissociative ionisation": "e⁻ + ZnMe(iPr) → Zn(iPr) + CH3⁺ + 2 e⁻", "eV": {"ωB97M-V": 12.77, "PBE0-D3(BJ)": 12.88, "r²SCAN-D4": 12.92, "B2GP-PLYP-D3(BJ)": 12.69, "CCSD(T)": 12.89}, "agreement": "They agree on its sign, and span 0.23 eV (2% of ωB97M-V's).", "of_which_eV": {"zero-point": -0.13, "spin–orbit": 0.0}, "dissociation_energy_of_ZnMe(iPr)⁺_into_these_in_ωB97M-V_eV": 4.73}, {"dissociative attachment": "e⁻ + ZnMe(iPr) → Zn(iPr)⁻ + CH3", "eV": {"ωB97M-V": 2.23, "PBE0-D3(BJ)": 2.16, "r²SCAN-D4": 2.07, "B2GP-PLYP-D3(BJ)": 2.17, "CCSD(T)": 2.25}, "agreement": "They agree on its sign, and span 0.18 eV (8% of ωB97M-V's).", "of_which_eV": {"zero-point": -0.23, "spin–orbit": 0.0}}, {"dissociative attachment": "e⁻ + ZnMe(iPr) → Zn(iPr) + CH3⁻", "eV": {"ωB97M-V": 2.98, "PBE0-D3(BJ)": 2.96, "r²SCAN-D4": 2.9, "B2GP-PLYP-D3(BJ)": 2.96, "CCSD(T)": 3.03}, "agreement": "They agree on its sign, and span 0.13 eV (4% of ωB97M-V's).", "of_which_eV": {"zero-point": -0.21, "spin–orbit": 0.0}}, {"ion pair": "e⁻ + ZnMe(iPr) → Zn(iPr)⁺ + CH3⁻ + e⁻", "eV": {"ωB97M-V": 9.74, "PBE0-D3(BJ)": 9.71, "r²SCAN-D4": 9.73, "B2GP-PLYP-D3(BJ)": 9.66, "CCSD(T)": 9.79}, "agreement": "They agree on its sign, and span 0.13 eV (1% of ωB97M-V's).", "of_which_eV": {"zero-point": -0.18, "spin–orbit": 0.0}}]}, {"parts": [{"species": "ZnMe", "name": "methylzinc", "spins": {"ZnMe": "doublet", "ZnMe⁺": "singlet", "ZnMe⁻": "singlet"}, "in_ωB97M-V_eV": {"adiabatic ionisation energy": 7.25, "adiabatic electron affinity": 0.81}}, {"species": "iPr", "name": "isopropyl radical", "spins": {"iPr": "doublet", "iPr⁺": "singlet", "iPr⁻": "singlet"}, "in_ωB97M-V_eV": {"adiabatic ionisation energy": 7.24, "adiabatic electron affinity": -0.29}}], "thresholds": [{"bond dissociation energy at 0 K": "ZnMe(iPr) → ZnMe + iPr", "eV": {"ωB97M-V": 2.65, "PBE0-D3(BJ)": 2.5, "r²SCAN-D4": 2.41, "B2GP-PLYP-D3(BJ)": 2.61, "CCSD(T)": 2.84}, "agreement": "They agree on its sign, and span 0.43 eV (16% of ωB97M-V's).", "of_which_eV": {"zero-point": -0.15, "spin–orbit": 0.0}}, {"dissociative ionisation": "e⁻ + ZnMe(iPr) → ZnMe⁺ + iPr + 2 e⁻", "eV": {"ωB97M-V": 9.9, "PBE0-D3(BJ)": 9.8, "r²SCAN-D4": 9.85, "B2GP-PLYP-D3(BJ)": 9.84, "CCSD(T)": 10.08}, "agreement": "They agree on its sign, and span 0.28 eV (3% of ωB97M-V's).", "of_which_eV": {"zero-point": -0.12, "spin–orbit": 0.0}, "dissociation_energy_of_ZnMe(iPr)⁺_into_these_in_ωB97M-V_eV": 1.86}, {"dissociative ionisation": "e⁻ + ZnMe(iPr) → ZnMe + iPr⁺ + 2 e⁻", "eV": {"ωB97M-V": 9.89, "PBE0-D3(BJ)": 9.87, "r²SCAN-D4": 9.83, "B2GP-PLYP-D3(BJ)": 9.94, "CCSD(T)": 10.26}, "agreement": "They agree on its sign, and span 0.43 eV (4% of ωB97M-V's).", "of_which_eV": {"zero-point": -0.14, "spin–orbit": 0.0}, "dissociation_energy_of_ZnMe(iPr)⁺_into_these_in_ωB97M-V_eV": 1.85}, {"dissociative attachment": "e⁻ + ZnMe(iPr) → ZnMe⁻ + iPr", "eV": {"ωB97M-V": 1.84, "PBE0-D3(BJ)": 1.75, "r²SCAN-D4": 1.68, "B2GP-PLYP-D3(BJ)": 1.84, "CCSD(T)": 1.99}, "agreement": "They agree on its sign, and span 0.31 eV (17% of ωB97M-V's).", "of_which_eV": {"zero-point": -0.2, "spin–orbit": 0.0}}, {"dissociative attachment": "e⁻ + ZnMe(iPr) → ZnMe + iPr⁻", "eV": {"ωB97M-V": 2.94, "PBE0-D3(BJ)": 2.9, "r²SCAN-D4": 2.83, "B2GP-PLYP-D3(BJ)": 2.96, "CCSD(T)": 3.07}, "agreement": "They agree on its sign, and span 0.24 eV (8% of ωB97M-V's).", "of_which_eV": {"zero-point": -0.2, "spin–orbit": 0.0}}, {"ion pair": "e⁻ + ZnMe(iPr) → ZnMe⁻ + iPr⁺ + e⁻", "eV": {"ωB97M-V": 9.08, "PBE0-D3(BJ)": 9.12, "r²SCAN-D4": 9.1, "B2GP-PLYP-D3(BJ)": 9.18, "CCSD(T)": 9.4}, "agreement": "They agree on its sign, and span 0.32 eV (4% of ωB97M-V's).", "of_which_eV": {"zero-point": -0.19, "spin–orbit": 0.0}}]}], "notes": ["In ωB97M-V the lowest dissociative ionisation here is e⁻ + ZnMe(iPr) → Zn(iPr)⁺ + CH3 + 2 e⁻, at 9.80 eV. It's the lowest in the other methods too.", "In ωB97M-V the lowest dissociative attachment here is e⁻ + ZnMe(iPr) → ZnMe⁻ + iPr, at 1.84 eV. It's the lowest in the other methods too."]}, "structures": [{"species": "ZnMe(iPr)", "spin": "singlet", "in_ωB97X-D3(BJ)": {"parts": [{"part": "Zn", "count": 1, "Hirshfeld_charge_e": 0.48}, {"part": "Me", "count": 1, "distances_Å": {"Zn–C": 1.946}, "Hirshfeld_charge_e": -0.24}, {"part": "iPr", "count": 1, "distances_Å": {"Zn–C": 1.963}, "Hirshfeld_charge_e": -0.24}], "angles_degrees": {"C–Zn–C": [180]}, "zero_point_energy_eV": 3.497, "atoms_Å": "Zn 0.000 0.000 0.000; C 1.465 1.151 0.562; H 1.091 2.093 0.997; H 2.118 1.414 -0.287; H 2.094 0.661 1.324; C -1.094 -2.035 -1.772; C -1.477 -1.163 -0.566; C -2.005 -2.028 0.589; H -0.266 -2.724 -1.531; H -0.776 -1.434 -2.641; H -1.943 -2.663 -2.104; H -2.298 -0.491 -0.885; H -2.351 -1.421 1.443; H -1.230 -2.716 0.970; H -2.857 -2.656 0.268"}}, {"species": "ZnMe(iPr)⁺", "spin": "doublet", "⟨S²⟩_in_ωB97M-V": 0.76, "starts_relaxed": {"by the learned potential": 18, "by DFT": 2}, "in_ωB97X-D3(BJ)": {"parts": [{"part": "Zn", "count": 1, "Hirshfeld_charge_e": 0.62, "Hirshfeld_spin": 0.12}, {"part": "Me", "count": 1, "distances_Å": {"Zn–C": 1.942}, "Hirshfeld_charge_e": -0.01, "Hirshfeld_spin": 0.15}, {"part": "iPr", "count": 1, "distances_Å": {"Zn–C": 2.16}, "Hirshfeld_charge_e": 0.39, "Hirshfeld_spin": 0.73}], "angles_degrees": {"C–Zn–C": [179]}, "zero_point_energy_eV": 3.448, "atoms_Å": "Zn 0.000 0.000 0.000; C 1.605 1.059 0.274; H 2.289 0.869 -0.565; H 2.061 0.751 1.226; H 1.313 2.118 0.306; C -1.393 -2.080 -1.445; C -1.774 -1.196 -0.298; C -2.014 -1.782 1.059; H -0.631 -2.829 -1.178; H -1.083 -1.524 -2.344; H -2.303 -2.647 -1.736; H -2.387 -0.312 -0.555; H -2.126 -1.025 1.851; H -1.257 -2.527 1.347; H -2.984 -2.321 1.014"}}], "notes_on_the_results": {"doubts": ["ωB97M-V is 0.36 eV from CCSD(T) for e⁻ + ZnMe(iPr) → ZnMe + iPr⁺ + 2 e⁻, so the main value is unsure."]}, "run_times": ["ωB97X-D3(BJ) relaxations of a neutral species, with its vibrations, and its single points in four functionals and with spin–orbit coupling, and its ions at that structure, its Hartree–Fock orbitals and its dipole in small fields, in PySCF, 5 runs (4 to 15 atoms): 35 to 1,351 s each on 4 vCPUs (AMD EPYC).", "CCSD(T) in a quadruple-zeta basis, in PySCF, 9 runs (11 to 15 atoms): 136 to 4,410 s each on 16 vCPUs (AMD EPYC, Intel Xeon).", "search over the ions' shapes, conformers and spins, with the learned potential OrbMol-v2, 5 runs (4 to 15 atoms): 16 to 55 s each on 4 vCPUs (AMD EPYC).", "ωB97X-D3(BJ) relaxations of a cation, with its vibrations, and its single points in four functionals and with spin–orbit coupling, in PySCF, 5 runs (4 to 15 atoms): 17 to 600 s each on 4 vCPUs (AMD EPYC).", "ωB97X-D3(BJ) relaxations of an anion, in PySCF (15 atoms): 404 s on 4 vCPUs (AMD EPYC).", "ωB97X-D3(BJ) relaxations of an anion, with its vibrations, and its single points in four functionals and with spin–orbit coupling, in PySCF, 4 runs (4 to 11 atoms): 29 to 745 s each on 4 vCPUs (AMD EPYC).", "CCSD(T) in a quadruple-zeta basis, in PySCF, 6 runs (4 to 10 atoms): 9 to 134 s each on 4 vCPUs (AMD EPYC).", "CCSD(T) in a quadruple-zeta basis, in PySCF, 6 runs (5 atoms): 27 to 165 s each on 8 vCPUs (AMD EPYC, Intel Xeon)."]}